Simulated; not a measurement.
{"formula": "Tm2Te4O11", "space_group": "C2/c", "property": "orbital make-up of the electronic states", "method": {"name": "r²SCAN, with Löwdin's projections of the states", "program": "our DFT code", "known_error": "In our tests on 61 crystals, our DFT code and VASP agreed within 0.05 eV on a centre and 1 point on a share nine times in ten, but another choice of orbitals often changes a share by 10 to 60% of itself, and typically moves a centre by 0.1 eV, or by 0.3 for an early metal's d and 0.7 for a metal's p."}, "notes": ["Our DFT code projects the states on free atoms' orbitals, made orthogonal by Löwdin's method, and our own script averages over energy, so counts and shares are approximate.", "A shell's centre is the mean energy of the middle 80% of its filled states, over all its element's atoms, and its marks are the means around their 10% and 90% points. Its count includes its share of the bonds, so a formally empty shell has one too.", "What a shell has below the lowest energy that is counted, as in the 2s bands of N, O and F, is left out, so its count can be short.", "Energies are from the valence-band top, and states are counted down to −12 eV, or −17 for Te 5s. A shell may have gaps between its marks, so its centre is a mean and needn't be a level. Weight in a distant band can pull a mark far out, and the centre too.", "The shares of the highest filled and the lowest empty state are means over any states that are degenerate with them. Those within 0.3 eV can differ, since a flatter band nearby can outweigh that state.", "The rest of the states lies in shells that aren't named, such as most elements' outer s, or in no orbital, as between the atoms. Most metals' empty p shells aren't projected on, so their neighbours' counts and shares take in part of that weight.", "The d shell of Tm is wide enough to take in part of the neighbours' states, so its weight in the filled states can be too high.", "These states are calculated without spin–orbit coupling, which would split Te 5p.", "The remaining notes are on the crystal's structure and ground state.", "Tm is calculated as trivalent, with its 4f electrons held in the core, so their moment and levels are left out. Its PAW file is pslibrary's, regenerated with an added f projector that was set by agreement with VASP.", "Tm's empty 4f level may really lie below the conduction band, and narrow the gap.", "The gap in r²SCAN is usually too narrow, unless a real 4f level lies inside it.", "The ground state's values with spin–orbit coupling are our DFT code's without it, plus the changes that VASP finds in r²SCAN, since our DFT code can't add it with our PAW files that hold 4f electrons in the core."], "structure": {"cell": {"a": 12.281, "b": 5.074, "c": 16.025, "beta": 105.75}, "sites": [["Tm", "8f", 0.1188, 0.2491, 0.0361], ["Te", "8f", 0.1217, 0.2193, 0.6974], ["Te", "8f", 0.1278, 0.2187, 0.3751], ["O", "4e", 0, 0.6511, 0.25], ["O", "8f", 0.0234, 0.0777, 0.5937], ["O", "8f", 0.0698, 0.3944, 0.4563], ["O", "8f", 0.1467, 0.4419, 0.1653], ["O", "8f", 0.208, 0.0479, 0.9477], ["O", "8f", 0.246, 0.0618, 0.6254]], "relaxed_in": "r²SCAN", "starting_structure": "a measured one from the Crystallography Open Database"}, "values": {"filled_shells": {"Tm 5d": {"electrons_per_atom": 1.1, "centre_eV": -3.44, "lower_mark_eV": -6.3, "upper_mark_eV": -1.4}, "Te 5s": {"electrons_per_atom": 1.3, "centre_eV": -8.12, "lower_mark_eV": -10.6, "upper_mark_eV": -0.7}, "Te 5p": {"electrons_per_atom": 1.9, "centre_eV": -4.35, "lower_mark_eV": -6.3, "upper_mark_eV": -1.3}, "O 2p": {"electrons_per_atom": 5.0, "centre_eV": -2.7, "lower_mark_eV": -5.9, "upper_mark_eV": -0.9}}, "shares_within_0.3_eV_of_the_valence_band_top_percent": {"O 2p": 70, "Te 5s": 14, "Te 5p": 11, "Tm 5d": 2, "the rest": 3}, "shares_within_0.3_eV_of_the_conduction_band_bottom_percent": {"Te 5p": 51, "O 2p": 22, "Tm 5d": 7, "Te 5s": 4, "the rest": 16}, "shares_of_the_highest_filled_state_percent": {"O 2p": 73, "Te 5s": 14, "Te 5p": 10, "the rest": 2}, "shares_of_the_lowest_empty_state_percent": {"Te 5p": 49, "O 2p": 21, "Tm 5d": 8, "Te 5s": 7, "the rest": 15}}, "ground_state": {"method": "r²SCAN", "program": "our DFT code", "energy_above_hull_meV_per_atom": 0, "magnetic_order_without_4f_moments": "none"}, "run_times": {"this_property": ["Our DFT code, r²SCAN single point with density of states (34 atoms, 6×6×6 k-mesh, 12×12×12 k-mesh for the density of states): 4.8 min on 16 vCPUs (AMD EPYC)."]}}